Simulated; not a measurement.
{"formula": "CaCrO3", "space_group": "P-1", "property": "effective masses", "method": {"name": "r²SCAN+U without spin–orbit coupling or phonons, as the bare bands' conductivity masses, averaged over each edge's carriers at 300 K", "program": "The DFT code and BoltzTraP2 26.3.1"}, "notes": ["A carrier's mass is the harmonic mean over directions.", "The distance to the next band is the least at one k-point, among the states within 0.1 eV of the edge.", "A density-of-states mass is that of one band with both spins which would hold as many carriers.", "The moments are held in their order, which a real crystal may have lost at 300 K. Another order, even of nearly the same energy, can halve or double a heavy mass.", "These masses can depend strongly on the U, and with the same U two codes differed by a quarter in one of our tests. Real carriers in such a crystal may hop as small polarons, which are left out.", "Coordinates of k are in the reciprocal axes of the conventional cell.", "The remaining notes are on the crystal's structure and ground state.", "r²SCAN+U can choose the wrong magnetic order, or give one to a crystal that really has none."], "caution": "Some of these results are doubtful; see the notes after them.", "structure": {"cell": {"a": 5.12, "b": 5.214, "c": 5.689, "alpha": 92.33, "beta": 113.9, "gamma": 118.86}, "sites": [["Ca", "2i", 0.2263, 0.3598, 0.0987], ["Cr", "2i", 0.1845, 0.8293, 0.5236], ["O", "2i", 0.0426, 0.98, 0.7199], ["O", "2i", 0.2505, 0.568, 0.7134], ["O", "2i", 0.3334, 0.8196, 0.2761]], "relaxed_in": "r²SCAN+U (U = 1 eV on Cr)", "starting_structure": "a calculated one from the Alexandria database"}, "values": {"electron_mass_mₑ": 5.6, "electron_masses_by_direction_mₑ": {"at 5° from [1−10]": 2.7, "at 6° from [110]": 7.6, "at 4° from the normal to the ab plane": 40}, "electron_density_of_states_mass_mₑ": 7.6, "effective_density_of_conduction_states_at_300_K_per_cm3": 5.2e+20, "conduction_bottom_at": "near k = (0.18, −0.41, 0.09)", "distance_to_the_next_conduction_band_of_its_spin_eV": 0.12, "distance_to_the_conduction_bottom_of_the_other_spin_eV": 1.73, "hole_mass_mₑ": 4.1, "hole_masses_by_direction_mₑ": {"at 18° from b": 2.1, "at 18° from c": 5.5, "at 10° from the normal to the bc plane": 12}, "hole_density_of_states_mass_mₑ": 4.2, "effective_density_of_valence_states_at_300_K_per_cm3": 2.1e+20, "valence_top_at": "near k = (0.21, −0.54, 0.47)", "distance_to_the_next_valence_band_of_its_spin_eV": 0.14, "distance_to_the_valence_top_of_the_other_spin_eV": 1.38}, "ground_state": {"method": "r²SCAN+U", "program": "dft", "energy_above_hull_meV_per_atom": 97, "magnetic_order": "ferromagnetic"}, "notes_on_the_results": {"notes": ["The gap of these bands, 0.67 eV, is well under HSE06's, 2.34, but HSE06 can overstate the gaps of such compounds, so either may be the nearer.", "The remaining notes are on the crystal's structure and ground state.", "Another structure of this formula, one from the Materials Project in space group Pnma, lies 52 meV per atom below the crystal.", "In our tests on oxides of tetravalent or pentavalent Cr, so narrow a gap in r²SCAN with a U was typically a quarter of HSE06's. So it may be several times too narrow, though the only one that we could set against measurement was too wide."], "on_the_method": {"known_error": "We have no test on magnets or on bands as narrow as its electrons' and holes', whose masses depend strongly on the functional and the U, and whose real carriers often hop as small polarons."}}, "run_times": {"this_property": ["r²SCAN+U single point with band energies, 6 runs (10 atoms, 384 k-points, spin-polarised): from 15 s (bands at 2 k-points) to 25 s (bands at 320 k-points) on 16 vCPUs, summing to 2.2 min.", "BoltzTraP2, band interpolation and Boltzmann transport (10 atoms, 4 bands, 607 irreducible k-points): 15 s on 4 vCPUs (Intel Xeon).", "Together these used 36 vCPU-minutes."]}}